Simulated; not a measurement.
{"material": "amorphous Al₀.₈Ca₀.₂O₁.₄ on GaN", "family": "amorphous insulators on GaN and silicon carbide", "design": {"channel": "GaN", "host": "Al", "guest": "Ca", "share": 0.2, "nitrogen": 0}, "what": "one cell of amorphous Al₀.₈Ca₀.₂O₁.₄", "formula": "Al40Ca10O70", "method": "Quenched from the melt with the learned potential PET-MAD, which also gave the vibrations, and relaxed with its cell in r²SCAN (our DFT code). The gap with vibrations is from one snapshot, so its difference from the gap at rest is noisy. A gap is at Γ. It passes over one filled level for every 20 anions, and up to as many empty ones that are spread over fewer than ten atoms. Our DFT code is version 0.2.0, and VASP is version 6.6.1, in our patched build r10. PET-MAD gives forces in two ways, as the gradient of its energy and by a quicker direct prediction, which needn't agree with it. This cell was quenched with the gradient, and the glasses in the method's own check against measurements with the direct forces. The optical permittivity is from r²SCAN in VASP.", "check_against_measurements": {"summary": "Barriers for holes were compared with 18 photoemission values from three groups, mostly of simple oxides on GaN. A change of insulator within one group's values was 0.63 eV off, against 1.03 eV for predicting no change, but among the metal oxides alone it was hardly better than predicting no change. Barriers for electrons failed the same check (1.6 eV off, no better than no change), and oxynitrides, the interface's own dipole and the other properties are unchecked.", "properties": {"barrier for holes": {"bar": "missed, with an error in a change of 0.63 eV, where 0.5 was allowed and predicting no change gives 1.03", "least_change_taken_as_resolved": "0.65 eV"}}, "failed": {"barrier for electrons": "an error in a change of 1.63 eV, against a bar of 0.50 and 1.60 for predicting no change"}}, "known_limit": "Against 12 measured cases on GaN and SiC, ten of this method's conduction edges were within about 0.8 eV, as often high as low. MgO's was about 3 eV too low, and that of an oxide of Al and Ti 1.5 eV too high. So a change in the barrier for electrons between insulators was no better than predicting none.", "caveats": ["By our own rule, a cell is partly crystallised if its cations' strongest Bragg peak is over half a perfect crystal's. Glassy ones have 0.15 to 0.4 of it, and some lie between.", "The hybrid's gaps of these glasses can miss those of real films by about 2 eV either way. Silica's is 9.9 eV against a measured 8.9 (Afanas'ev and Stesmans, 2000), and MgO's barriers on GaN are 2.3 eV for holes and 0.1 for electrons, against a measured 1.2 and 2.8 (Supardan and colleagues, 2019)."], "quench_ps": 13.8, "partly_crystallised": false, "density_g_cm3": 2.794, "optical_permittivity_zz": 2.641, "gap_ev": {"r2scan": 4.184, "hse06": 5.241, "dielectric_dependent_pbe0": 7.237, "dielectric_dependent_pbe0_with_vibrations": 6.923}, "cations": {"Al": {"anions_around": 4.1, "median_bond_angstrom": 1.767}, "Ca": {"anions_around": 5.9, "median_bond_angstrom": 2.445}}, "largest_force_left_ev_angstrom": 0.024, "structure_from_learned_potential": {"lattice_angstrom": [[11.572, 0.0, 0.0], [0.0, 11.572, 0.0], [0.0, 0.0, 11.572]], "sites_fractional": [["O", 0.4835, 0.1591, 0.7863], ["Al", 0.4973, 0.8113, 0.2277], ["O", 0.6929, 0.4156, 0.9419], ["O", 0.0259, 0.9938, 0.1948], ["Al", 0.5294, 0.5258, 0.4491], ["O", 0.9806, 0.7916, 0.9097], ["Al", 0.5881, 0.3242, 0.879], ["Ca", 0.3242, 0.5295, 0.2723], ["O", 0.6506, 0.4323, 0.4858], ["Al", 0.1173, 0.0182, 0.0774], ["O", 0.2523, 0.0838, 0.1166], ["O", 0.301, 0.092, 0.6786], ["O", 0.6516, 0.1952, 0.9348], ["Ca", 0.0405, 0.7931, 0.1993], ["O", 0.785, 0.5014, 0.6817], ["O", 0.0927, 0.1774, 0.7452], ["O", 0.5984, 0.9603, 0.9226], ["O", 0.8812, 0.0305, 0.3657], ["Al", 0.3371, 0.9962, 0.2079], ["Al", 0.7271, 0.0971, 0.5699], ["O", 0.3569, 0.9818, 0.8945], ["O", 0.1643, 0.679, 0.3045], ["O", 0.7896, 0.7896, 0.3647], ["O", 0.6892, 0.0526, 0.7163], ["O", 0.249, 0.4924, 0.8118], ["Al", 0.6848, 0.2726, 0.411], ["Al", 0.2652, 0.7842, 0.3565], ["Ca", 0.7816, 0.6083, 0.4497], ["Al", 0.3518, 0.3293, 0.4947], ["Al", 0.105, 0.4008, 0.079], ["O", 0.5887, 0.2762, 0.2933], ["Al", 0.5322, 0.0124, 0.4009], ["O", 0.9048, 0.9592, 0.7518], ["Al", 0.7519, 0.9052, 0.6957], ["Al", 0.6103, 0.581, 0.1884], ["O", 0.4618, 0.7655, 0.9161], ["O", 0.9993, 0.5627, 0.8797], ["Al", 0.923, 0.6619, 0.9627], ["O", 0.4296, 0.9025, 0.1229], ["Al", 0.1831, 0.302, 0.3195], ["O", 0.1535, 0.8735, 0.0531], ["O", 0.5232, 0.5293, 0.2978], ["O", 0.3866, 0.4845, 0.4926], ["Al", 0.8912, 0.5319, 0.197], ["O", 0.5837, 0.661, 0.5001], ["Al", 0.1467, 0.5613, 0.9013], ["O", 0.6025, 0.3352, 0.722], ["Al", 0.0439, 0.0283, 0.7246], ["O", 0.6015, 0.6148, 0.8036], ["Al", 0.3403, 0.1087, 0.8226], ["Al", 0.325, 0.363, 0.8269], ["O", 0.9349, 0.5706, 0.3359], ["O", 0.4264, 0.08, 0.3052], ["O", 0.4547, 0.3984, 0.8959], ["O", 0.9357, 0.6484, 0.1099], ["Al", 0.1386, 0.8286, 0.9126], ["Al", 0.0894, 0.7516, 0.5284], ["O", 0.2388, 0.7833, 0.5059], ["O", 0.0675, 0.772, 0.6723], ["O", 0.4781, 0.9149, 0.5034], ["O", 0.6247, 0.7338, 0.1896], ["O", 0.6431, 0.1077, 0.4445], ["Al", 0.6044, 0.0846, 0.8421], ["Ca", 0.375, 0.594, 0.9572], ["O", 0.2117, 0.2567, 0.4977], ["O", 0.0059, 0.8391, 0.438], ["O", 0.6145, 0.8258, 0.69], ["Ca", 0.6941, 0.3068, 0.1368], ["Ca", 0.0861, 0.0334, 0.3841], ["O", 0.201, 0.307, 0.1498], ["Al", 0.0809, 0.5673, 0.3754], ["Al", 0.4635, 0.9075, 0.9688], ["Al", 0.0378, 0.2166, 0.8835], ["O", 0.8903, 0.2252, 0.854], ["O", 0.0933, 0.5996, 0.5208], ["O", 0.1337, 0.9356, 0.8047], ["O", 0.7834, 0.6256, 0.9117], ["Ca", 0.8334, 0.0856, 0.9641], ["O", 0.1571, 0.4483, 0.3328], ["O", 0.2416, 0.922, 0.2988], ["Al", 0.8823, 0.0359, 0.2165], ["Al", 0.4512, 0.2301, 0.266], ["O", 0.7427, 0.5111, 0.1834], ["Al", 0.7165, 0.8452, 0.2455], ["Al", 0.4805, 0.2552, 0.6665], ["O", 0.5443, 0.57, 0.0531], ["O", 0.7545, 0.2495, 0.5619], ["O", 0.3933, 0.7306, 0.2967], ["Ca", 0.2767, 0.8966, 0.6638], ["O", 0.7875, 0.9516, 0.5548], ["O", 0.3462, 0.3275, 0.6805], ["O", 0.2102, 0.6999, 0.8852], ["O", 0.5885, 0.9136, 0.2979], ["O", 0.0985, 0.0391, 0.5803], ["O", 0.3406, 0.3121, 0.3342], ["O", 0.0559, 0.2199, 0.3132], ["O", 0.2866, 0.2299, 0.9077], ["Al", 0.5205, 0.7441, 0.7816], ["Al", 0.7499, 0.6294, 0.7571], ["Al", 0.9591, 0.814, 0.7609], ["Al", 0.5232, 0.786, 0.5641], ["O", 0.8582, 0.1725, 0.1516], ["O", 0.071, 0.3509, 0.9409], ["O", 0.4795, 0.2491, 0.5191], ["O", 0.0431, 0.0962, 0.9743], ["O", 0.8213, 0.7574, 0.7147], ["O", 0.9679, 0.4012, 0.1585], ["O", 0.809, 0.3117, 0.3296], ["Al", 0.2984, 0.2229, 0.0656], ["Al", 0.9292, 0.2736, 0.2503], ["O", 0.7985, 0.9283, 0.1525], ["O", 0.1911, 0.5243, 0.0464], ["Al", 0.7057, 0.3835, 0.6215], ["Al", 0.6462, 0.558, 0.9446], ["Al", 0.1838, 0.1649, 0.6169], ["Al", 0.8668, 0.899, 0.436], ["Ca", 0.8787, 0.4099, 0.8598], ["Ca", 0.2716, 0.589, 0.6264], ["O", 0.4163, 0.734, 0.6693], ["O", 0.4361, 0.2399, 0.1171]]}, "structure_after_r2scan": {"lattice_angstrom": [[11.572, -0.11, 0.156], [-0.11, 11.56, 0.254], [0.156, 0.254, 11.558]], "sites_fractional": [["O", 0.4811, 0.1542, 0.7795], ["Al", 0.5001, 0.8129, 0.2279], ["O", 0.6901, 0.4108, 0.9444], ["O", 0.0319, 0.9899, 0.1989], ["Al", 0.5339, 0.534, 0.4514], ["O", 0.9776, 0.7874, 0.9085], ["Al", 0.585, 0.3228, 0.8812], ["Ca", 0.3311, 0.5353, 0.2817], ["O", 0.655, 0.4417, 0.4844], ["Al", 0.1201, 0.0111, 0.0751], ["O", 0.2541, 0.0795, 0.1109], ["O", 0.2961, 0.0904, 0.6774], ["O", 0.646, 0.1903, 0.9296], ["Ca", 0.0345, 0.7881, 0.2048], ["O", 0.7858, 0.5053, 0.677], ["O", 0.0903, 0.1791, 0.7455], ["O", 0.5964, 0.957, 0.921], ["O", 0.8836, 0.0324, 0.3629], ["Al", 0.3417, 0.9997, 0.2063], ["Al", 0.725, 0.0982, 0.5649], ["O", 0.3526, 0.9747, 0.8925], ["O", 0.1632, 0.682, 0.3084], ["O", 0.7921, 0.7938, 0.3597], ["O", 0.6894, 0.0523, 0.7131], ["O", 0.2487, 0.4917, 0.8082], ["Al", 0.6749, 0.2778, 0.4109], ["Al", 0.2649, 0.7851, 0.3585], ["Ca", 0.7889, 0.6158, 0.4619], ["Al", 0.3563, 0.3343, 0.4929], ["Al", 0.1056, 0.3959, 0.0797], ["O", 0.5871, 0.2846, 0.2883], ["Al", 0.5334, 0.0134, 0.3959], ["O", 0.9009, 0.9577, 0.75], ["Al", 0.7516, 0.9059, 0.6964], ["Al", 0.6156, 0.5849, 0.1871], ["O", 0.4596, 0.7607, 0.9194], ["O", 0.0008, 0.5574, 0.8854], ["Al", 0.9228, 0.6552, 0.9643], ["O", 0.4311, 0.9043, 0.1234], ["Al", 0.1849, 0.3041, 0.3243], ["O", 0.148, 0.8664, 0.0525], ["O", 0.5281, 0.5378, 0.3016], ["O", 0.3871, 0.4904, 0.4895], ["Al", 0.8923, 0.5287, 0.2016], ["O", 0.5872, 0.6664, 0.5038], ["Al", 0.1489, 0.5623, 0.8983], ["O", 0.6028, 0.339, 0.7232], ["Al", 0.039, 0.0314, 0.726], ["O", 0.6026, 0.614, 0.8076], ["Al", 0.3366, 0.1047, 0.82], ["Al", 0.3242, 0.3628, 0.8229], ["O", 0.9339, 0.569, 0.3387], ["O", 0.4295, 0.0836, 0.3012], ["O", 0.452, 0.3971, 0.8934], ["O", 0.9384, 0.6472, 0.1113], ["Al", 0.1351, 0.8256, 0.9123], ["Al", 0.0855, 0.7454, 0.5322], ["O", 0.2362, 0.7783, 0.5087], ["O", 0.0673, 0.7636, 0.676], ["O", 0.4767, 0.9154, 0.5025], ["O", 0.6279, 0.7393, 0.1857], ["O", 0.6408, 0.1106, 0.4411], ["Al", 0.602, 0.0832, 0.8368], ["Ca", 0.3752, 0.5843, 0.9594], ["O", 0.2154, 0.262, 0.4971], ["O", 0.0006, 0.8365, 0.4461], ["O", 0.6137, 0.8268, 0.6905], ["Ca", 0.706, 0.3115, 0.1389], ["Ca", 0.0876, 0.0315, 0.3856], ["O", 0.201, 0.3023, 0.1517], ["Al", 0.0796, 0.5642, 0.3786], ["Al", 0.4594, 0.9023, 0.9674], ["Al", 0.0357, 0.212, 0.8865], ["O", 0.8891, 0.2225, 0.8589], ["O", 0.0862, 0.5939, 0.5237], ["O", 0.1266, 0.9329, 0.8004], ["O", 0.7853, 0.6195, 0.9106], ["Ca", 0.8208, 0.0796, 0.9703], ["O", 0.1585, 0.4502, 0.3336], ["O", 0.2452, 0.925, 0.3022], ["Al", 0.8909, 0.0387, 0.2138], ["Al", 0.4511, 0.2367, 0.2598], ["O", 0.7452, 0.5125, 0.1754], ["Al", 0.7184, 0.8503, 0.2412], ["Al", 0.484, 0.2604, 0.6651], ["O", 0.5445, 0.5676, 0.0574], ["O", 0.7483, 0.252, 0.5592], ["O", 0.3944, 0.7323, 0.3029], ["Ca", 0.2741, 0.8923, 0.6646], ["O", 0.7833, 0.9532, 0.5519], ["O", 0.3492, 0.3292, 0.6774], ["O", 0.2106, 0.7021, 0.881], ["O", 0.5906, 0.9164, 0.2943], ["O", 0.0931, 0.0451, 0.5802], ["O", 0.3444, 0.3184, 0.3317], ["O", 0.0558, 0.221, 0.3223], ["O", 0.2861, 0.2258, 0.9045], ["Al", 0.5189, 0.7412, 0.7844], ["Al", 0.7508, 0.628, 0.7567], ["Al", 0.9591, 0.8143, 0.76], ["Al", 0.5245, 0.788, 0.5664], ["O", 0.8663, 0.1774, 0.1531], ["O", 0.0706, 0.3424, 0.9459], ["O", 0.4888, 0.2628, 0.5166], ["O", 0.0408, 0.0856, 0.9731], ["O", 0.8214, 0.7584, 0.7115], ["O", 0.9707, 0.4019, 0.1639], ["O", 0.8053, 0.3123, 0.3283], ["Al", 0.2968, 0.2231, 0.0628], ["Al", 0.93, 0.2719, 0.2578], ["O", 0.8022, 0.939, 0.1465], ["O", 0.1929, 0.5195, 0.0415], ["Al", 0.7077, 0.3862, 0.6187], ["Al", 0.6463, 0.5532, 0.9481], ["Al", 0.1823, 0.1664, 0.6161], ["Al", 0.8645, 0.9003, 0.4363], ["Ca", 0.8806, 0.4067, 0.8598], ["Ca", 0.2711, 0.5901, 0.6241], ["O", 0.4164, 0.7309, 0.673], ["O", 0.4338, 0.2424, 0.1117]]}, "run_times": ["r²SCAN and HSE06 on the channel's crystal in our DFT code (4 atoms): 11 s on 16 vCPUs (Intel Xeon).", "melt and quench of the insulator on the channel with PET-MAD, 10 runs (309 atoms): 784 to 3,010 s each on 16 vCPUs (AMD EPYC, Intel Xeon).", "r²SCAN relaxation of the stack in our DFT code, 10 runs (399 atoms): 341 to 1,289 s each on 16 vCPUs (AMD EPYC, Intel Xeon).", "melt, quench and vibrations of the glass with PET-MAD, on its energy's gradient, 6 runs (120 atoms): 3,834 to 4,713 s each on 4 vCPUs (AMD EPYC, Intel Xeon).", "r²SCAN relaxation of the glass in our DFT code, 6 runs (120 atoms): 92 to 249 s each on 16 vCPUs (AMD EPYC, Intel Xeon).", "levels of the glass in our DFT code, once with HSE06 and twice with dielectric-dependent PBE0, 6 runs (120 atoms): 157 to 395 s each on 16 vCPUs (AMD EPYC, Intel Xeon)."]}